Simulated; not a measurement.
{"material": "amorphous In₉₄Zn₆ oxide", "family": "amorphous oxide semiconductors", "design": {"base": "In", "second": "Zn", "second_percent": 6, "third": null, "third_percent": 0, "fourth": null, "fourth_percent": 0}, "nominal_atomic_percent": {"In": 38.06, "O": 59.51, "Zn": 2.43}, "method": "One cell of this glass, which learned potentials quenched from the melt and DFT then relaxed. One cell's values scatter about the glass's. Springs kept the hot anions from pairing. So fast a quench leaves more disorder than a real glass has, and the composition may really crystallise or unmix. VASP then calculated the cells in r²SCAN+rVV10 at one k-point, without spin. A cell counts as relaxed if no force is over 0.15 eV/Å. A learned potential proposes how the ions follow a strain or a field, and directions in which it slides are pinned. That can leave one cell's modulus a fifth too high. The moduli are Voigt's averages, an upper bound. Neighbours are counted within 1.32 times the cation's usual distance to its three nearest anions, and their means are over the cations. The mean bond length averages each kind of bond's median. The formation energy is from the elements' crystals and molecules, whose runs had their own cutoff and k-meshes, with no correction. The electrons' responses are plain r²SCAN's. ε∞ is from our DFT code, by perturbation theory on a 3×3×3 mesh, with the cells as VASP had relaxed them. The ions' part of κ is VASP's, with Born charges from a finite field at one k-point. The spectrum is VASP's, of independent electrons on a 3×3×3 mesh, with the empty bands raised by HSE06's shift. Tauc's line is fitted where α is 30,000 to 200,000 per cm, and no gap is given where it ends well below the cells' lowest transitions. The index is at 633 nm, from our DFT code's ε∞, with that spectrum's dispersion.", "check_against_measurements": {"summary": "Against measurements on dense films and bulk glasses of oxides and oxynitrides, this method's mean error, and its root-mean-square error in a change, were: density 1% low and 5% (45 cases); Young's modulus 18% low and 21% (29 cases); index 1% high and 3% (34 cases); dielectric constant κ 3% low and 37% (76 cases); Tauc gap 13% low and 23% (31 cases, and 1 with no value). Over amorphous materials of all sorts, they were 1% high and 2% for 50 bond lengths, and 1% high and 13% for 53 coordination numbers. No formation energy or thermal conductivity was compared. Those cases had ε∞ from VASP's finite field at one k-point, so the index and κ with our DFT code's ε∞ haven't been compared with measurements.", "properties": {"density": {"bar": "met", "least_change_taken_as_resolved": "12%"}, "Young's modulus": {"bar": "missed, with an error in a change of 21% (23% among films), against a bar of 11% and 64% for predicting no change", "least_change_taken_as_resolved": "26%"}, "refractive index": {"bar": "missed, with an error in a change of 4.1% among films, against a bar of 3.5% and 19% for predicting no change", "least_change_taken_as_resolved": "7%"}, "dielectric constant κ": {"bar": "missed, with an error in a change of 37% (45% among films), against a bar of 15% and 90% for predicting no change", "least_change_taken_as_resolved": "57%"}, "mean bond length": {"bar": "missed, with an error in a change of 2.7% among films, against a bar of 2% and 22% for predicting no change", "least_change_taken_as_resolved": "4%"}, "mean coordination number": {"bar": "missed, with an error in a change of 13% (15% among films), against a bar of 10% and 69% for predicting no change", "least_change_taken_as_resolved": "17%"}}}, "atoms_in_the_cell": {"In": 38, "O": 59, "Zn": 2}, "density_g_per_cm3": 6.778, "youngs_modulus_gpa": 104.512, "mean_coordination": 5.4, "mean_bond_length_angstrom": 2.15, "formation_energy_ev_per_atom": -1.747, "static_dielectric_constant": 15.974, "refractive_index": 2.227, "bulk_modulus_gpa": 107.456, "shear_modulus_gpa": 39.058, "electronic_dielectric_constant": 4.572, "hse06_gap_between_levels_at_gamma_ev": 2.046, "failures": [], "structure_from_the_learned_potential": {"cubic_cell_side_angstrom": 11.007, "positions_angstrom": {"In": [[9.689, 4.387, 3.246], [0.178, 5.23, 7.693], [0.322, 9.351, 1.48], [1.982, 3.647, 4.518], [4.346, 6.019, 6.387], [5.173, 7.979, 9.115], [3.715, 8.668, 0.937], [3.82, 8.567, 4.072], [7.325, 7.508, 4.271], [2.105, 10.441, 9.932], [10.117, 1.61, 10.323], [9.671, 9.929, 4.647], [2.909, 5.601, 9.703], [4.053, 1.081, 2.743], [8.128, 5.005, 9.186], [0.091, 7.854, 9.615], [7.759, 8.368, 7.596], [6.967, 10.169, 2.532], [5.257, 10.387, 6.071], [10.208, 2.429, 6.208], [7.528, 1.886, 8.295], [7.212, 2.346, 0.919], [10.692, 7.086, 4.366], [5.394, 4.734, 3.617], [5.105, 2.729, 6.507], [1.544, 10.911, 4.653], [8.402, 7.116, 1.294], [10.458, 10.664, 7.846], [5.65, 5.64, 0.726], [4.334, 2.385, 9.987], [7.71, 4.894, 6.187], [7.266, 1.761, 4.322], [10.022, 1.441, 2.438], [10.937, 4.624, 0.051], [2.084, 6.183, 2.489], [1.898, 2.537, 8.114], [8.478, 9.873, 10.516], [1.652, 8.141, 6.718]], "O": [[5.716, 0.774, 7.618], [3.903, 7.229, 2.496], [7.195, 8.944, 0.979], [1.833, 5.296, 0.63], [4.17, 9.712, 10.107], [5.261, 1.169, 4.941], [7.586, 6.348, 7.686], [8.375, 2.806, 2.692], [5.887, 3.826, 1.753], [9.551, 8.905, 8.604], [2.944, 7.15, 5.393], [4.367, 7.043, 10.826], [8.8, 0.406, 9.03], [0.026, 6.804, 6.401], [0.699, 5.23, 3.788], [10.679, 2.708, 4.112], [8.431, 0.177, 3.619], [9.856, 8.394, 0.291], [3.299, 4.439, 2.933], [0.512, 9.041, 5.144], [1.748, 8.615, 0.064], [9.412, 4.133, 7.283], [9.76, 5.53, 1.537], [1.083, 3.535, 6.437], [8.705, 0.66, 0.806], [3.436, 10.056, 2.519], [10.122, 5.882, 9.546], [4.398, 6.226, 8.348], [1.187, 9.526, 8.247], [1.61, 6.831, 8.554], [8.85, 5.777, 4.593], [7.296, 6.228, 10.648], [3.429, 1.85, 0.9], [3.842, 3.282, 8.079], [8.475, 3.137, 10.148], [10.912, 2.716, 0.914], [5.533, 8.583, 7.074], [10.826, 0.384, 5.895], [6.0, 6.156, 5.165], [0.932, 7.847, 2.78], [1.251, 4.163, 9.281], [5.881, 9.214, 4.125], [2.954, 1.047, 9.096], [6.583, 3.59, 4.949], [3.951, 4.188, 5.424], [0.243, 10.855, 10.825], [6.111, 1.03, 2.336], [3.182, 9.937, 5.589], [8.239, 8.873, 5.706], [6.677, 3.708, 7.764], [2.493, 1.646, 4.035], [4.229, 4.332, 10.708], [8.271, 1.618, 6.249], [0.0, 1.659, 8.337], [0.12, 10.77, 3.007], [6.836, 9.299, 9.282], [9.092, 8.226, 3.228], [6.203, 1.514, 10.193], [6.712, 6.399, 2.503]], "Zn": [[5.562, 10.848, 9.353], [3.009, 3.672, 1.184]]}}, "structure_relaxed_by_dft": {"cubic_cell_side_angstrom": 11.003, "positions_angstrom": {"In": [[9.69, 4.387, 3.241], [0.178, 5.224, 7.694], [0.318, 9.345, 1.483], [1.981, 3.645, 4.517], [4.352, 6.022, 6.392], [5.181, 7.968, 9.122], [3.716, 8.657, 0.943], [3.821, 8.565, 4.075], [7.326, 7.503, 4.267], [2.112, 10.432, 9.929], [10.118, 1.61, 10.318], [9.672, 9.93, 4.643], [2.91, 5.597, 9.702], [4.051, 1.09, 2.738], [8.125, 5.008, 9.177], [0.09, 7.851, 9.612], [7.756, 8.375, 7.592], [6.961, 10.166, 2.531], [5.26, 10.385, 6.069], [10.204, 2.429, 6.207], [7.523, 1.885, 8.292], [7.209, 2.348, 0.92], [10.694, 7.084, 4.368], [5.382, 4.74, 3.615], [5.104, 2.734, 6.505], [1.549, 10.905, 4.648], [8.393, 7.119, 1.289], [10.456, 10.657, 7.841], [5.643, 5.627, 0.725], [4.327, 2.38, 9.981], [7.705, 4.897, 6.18], [7.263, 1.764, 4.318], [10.021, 1.44, 2.438], [10.922, 4.623, 0.047], [2.085, 6.176, 2.488], [1.9, 2.534, 8.107], [8.47, 9.875, 10.516], [1.655, 8.138, 6.719]], "O": [[5.718, 0.775, 7.614], [3.907, 7.218, 2.504], [7.184, 8.943, 0.975], [1.82, 5.3, 0.625], [4.173, 9.703, 10.108], [5.258, 1.171, 4.933], [7.581, 6.354, 7.679], [8.373, 2.809, 2.689], [5.89, 3.82, 1.76], [9.55, 8.895, 8.592], [2.947, 7.151, 5.394], [4.362, 7.033, 10.829], [8.796, 0.405, 9.023], [0.035, 6.789, 6.396], [0.696, 5.224, 3.787], [10.678, 2.704, 4.113], [8.427, 0.179, 3.62], [9.849, 8.393, 0.289], [3.293, 4.422, 2.925], [0.519, 9.036, 5.144], [1.75, 8.613, 0.071], [9.406, 4.132, 7.272], [9.747, 5.529, 1.53], [1.084, 3.534, 6.435], [8.708, 0.661, 0.806], [3.442, 10.053, 2.521], [10.111, 5.884, 9.538], [4.399, 6.223, 8.354], [1.188, 9.523, 8.246], [1.615, 6.828, 8.552], [8.85, 5.783, 4.59], [7.285, 6.225, 10.639], [3.405, 1.83, 0.891], [3.842, 3.287, 8.077], [8.49, 3.144, 10.149], [10.917, 2.719, 0.921], [5.525, 8.579, 7.073], [10.826, 0.387, 5.892], [6.0, 6.159, 5.167], [0.933, 7.84, 2.776], [1.246, 4.151, 9.283], [5.882, 9.213, 4.135], [2.952, 1.039, 9.084], [6.579, 3.594, 4.943], [3.942, 4.194, 5.424], [0.244, 10.852, 10.814], [6.104, 1.031, 2.325], [3.184, 9.94, 5.598], [8.24, 8.87, 5.7], [6.67, 3.717, 7.772], [2.494, 1.646, 4.038], [4.222, 4.322, 10.714], [8.266, 1.617, 6.249], [0.001, 1.66, 8.333], [0.125, 10.766, 3.005], [6.836, 9.292, 9.283], [9.092, 8.234, 3.216], [6.206, 1.522, 10.187], [6.708, 6.397, 2.5]], "Zn": [[5.56, 10.842, 9.351], [2.972, 3.658, 1.173]]}}, "run_times": ["melt and quench on the learned potential PET-MAD-S 1.6, 6 runs (99 to 101 atoms): 9,926 to 15,269 s each on 4 vCPUs (AMD EPYC, Intel Xeon).", "r²SCAN response to a field in our DFT code, 4 runs (99 to 101 atoms): 29 to 34 s each on one H100."]}